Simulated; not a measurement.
{"formula": "MnGa", "space_group": "I4/mmm", "property": "plasma frequency and Fermi velocity", "method": {"name": "r²SCAN", "program": "The DFT code and BoltzTraP2 26.3.1", "known_error": "In our tests on 28 metals, its plasma frequencies missed the measured ones by 13% in the median and were mostly too high, most of all in the magnets Fe and FeSn, at 1.7 and 2.6 times the measured."}, "notes": ["BoltzTraP2 interpolated the bands from 741 irreducible k-points. The sums over the Fermi surface are at 300 K, without spin–orbit coupling. The plasma frequency is Drude's, unscreened. All electrons are taken to have one mean free path λ, which isn't calculated. Correlations that make electrons heavier are left out.", "These are the figures of the magnetic order that is given, and can change much with that order.", "The remaining notes are on the crystal's structure and ground state.", "r²SCAN can give a metal moments that are too large, or that the real one lacks, and can choose the wrong order.", "r²SCAN's large moments on Mn made several metals' volumes over 5% too large in our tests."], "caution": "The crystal's structure or ground state is in some doubt; see the notes after the results.", "structure": {"cell": {"a": 2.841, "c": 15.675}, "sites": [["Mn", "4e", 0, 0, 0.1938], ["Ga", "4e", 0, 0, 0.4206]], "relaxed_in": "r²SCAN", "starting_structure": "a calculated one from the Alexandria database"}, "values": {"plasma_frequency_eV": 4.7, "rms_fermi_velocity_1e5_m_per_s": 4.55, "resistivity_times_mean_free_path_1e-16_ohm_m2": 10.9, "lowest_plasma_frequency_eV": 3.52, "highest_plasma_frequency_eV": 5.19, "resistivity_times_mean_free_path_along_best_axis_1e-16_ohm_m2": 9.04, "resistivity_times_mean_free_path_along_worst_axis_1e-16_ohm_m2": 18.5}, "ground_state": {"method": "r²SCAN", "program": "dft", "energy_above_hull_meV_per_atom": 119, "magnetic_order": "antiferromagnetic"}, "notes_on_the_results": {"notes": ["The plasma frequency is 5.19 eV in the ab plane and 3.52 along c, with a root mean square of 4.70. On their own k-mesh, these sums have 0.65 states per eV and atom at the Fermi level.", "The resistivity times λ is 9.04 × 10⁻¹⁶ Ω m² in the ab plane and 18.5 along c, with a harmonic mean of 10.9.", "The remaining notes are on the crystal's structure and ground state.", "The crystal lies 119 meV per atom above another structure of this formula, one from the Materials Project in space group P4/mmm."]}, "run_times": {"this_property": ["r²SCAN single point with band energies, 5 runs (4 atoms, 3,456 k-points, spin-polarised): from 18 s (bands at 320 k-points) to 23 s (bands at 741 k-points) on 16 vCPUs (AMD EPYC), summing to 1.7 min.", "BoltzTraP2, band interpolation and Boltzmann transport, 3 runs (4 atoms, 6 bands): from 11 s (302 irreducible k-points) to 14 s (741 irreducible k-points) on 4 vCPUs (AMD EPYC), summing to 37 s.", "Together these used 30 vCPU-minutes."]}}